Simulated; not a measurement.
{"step": "NiCp(NO)* → Ni(NO)* + (Cp)*", "covered_by": "CH3CH(CH2)CH3*, 2 in the cell, or 2.1 a nm²", "abbreviations": {"CH3CH(CH2)CH3": "isobutyl, C4H9", "Cp": "cyclopentadienyl, C5H5"}, "face": "NiAl(110)", "about": "Part of a network of reactions for the thermal atomic layer deposition of NiAl on itself. The slab was cut from the crystal at rev-vdW-DF2's lattice (a = 2.881 Å), and is 6.2 Å thick, with its lowest 50% of atoms held and Al and Ni outermost. In rev-vdW-DF2 it had the lowest surface energy of 8 endings of 5 low-index faces that aren't polar, each in its smallest cell, at chemical potentials midway between those of the film's equilibria with its two neighbouring solids. In rev-vdW-DF2's tests of this slab with Cl, CO and an adatom, a finer k-mesh than the energies' moved an energy of adsorption by up to 0.02 eV (1.2%), a wider cell (where the site was the same) by 0.01 eV (1.1%), and more held layers by 0.04 eV (2.9%), where the percentages are of those energies' mean size.", "method": "Plane-wave PAW DFT in our DFT code. rev-vdW-DF2 made the structures and vibrations, from starts that learned potentials proposed, and r²SCAN+rVV10, optB88-vdW and RPBE are single points on those structures. optB88-vdW is close kin to rev-vdW-DF2, so their agreement shows little. RPBE has no dispersion, so it binds large fragments too weakly, to the slab and to each other. A star marks what is adsorbed. Energies are electronic, with no zero-point energy unless they say so. PET-MAD ran with D3 dispersion. The slab is Al32Ni32, with its lowest 32 atoms held, in a cell of 0.94 nm² by 25 Å, with a dipole correction. Its k-mesh is 2×2 shifted for structures and 3×3 for energies, which are extrapolated from a Gaussian smearing of 0.2 eV. Each energy had a search for lower electronic states. rev-vdW-DF2's also tested for a magnet, and the other methods have spin only where it found one. In a bond or a structure the slab's atoms are marked (s) and the layer's (l), and z is from the slab's highest atom under the layer alone. Atoms count as bonded within 1.22 times the sum of their covalent radii plus 0.1 Å, and hollows of different stacking aren't told apart. Wavenumbers are with the slab held still, so by the reduced mass the stretch of a bond to one of its atoms is too low, by up to about half where that atom is much the lighter. The layer is held still too, so the stretch of a heavy atom's bond to one of its light atoms can be several times too low. The layer's copies are spectators, and whatever the equation names is added to them. Every structure has that same count, which stay whole on the slab but are arranged anew, and its energy is taken against the layer alone, as its own search arranged it, which needn't be the lowest way. What is added can squeeze the spectators into the rest of a small cell, which can cost more than on a wide face at this coverage. Only a metal atom that is added, bare or in a complex, may bond to spectators, and not if one of its ligands is their like. Any other bond to one counts as another species, and so as another step. Whether such a layer would form, or last at a process's temperature, isn't tested here. Each reactant and product is at its lowest found, in a cell of its own with the whole layer. But NiCp(NO)* was sought by landing the free molecule, so a lower form may lie behind a barrier. A path may pass through such a form, and the values still count from the given one.", "the_layer_alone_in_rev-vdW-DF2": {"copies_by_their_bonds": {"C to 1 Al": 2}}, "search": "The learned potential PET-MAD began 32 scans, tried tops in 160 further arrangements of the spectators, and refined the lowest. A further search put DFT's top on the clean face among the spectators. DFT tried only the lowest few paths, and a lower one may exist. Moves between sites, of the spectators too, are taken to be faster than the step.", "known_errors": ["Against 15 barriers of small molecules on Ru, Rh, Ir and NiAl, derived from measurements (three are those of functionals that match molecular beams, one of them RPBE), the mean absolute error was 0.41 eV (46% of the mean size) in rev-vdW-DF2, 0.50 (55%) in r²SCAN+rVV10, 0.35 (39%) in optB88-vdW and 0.16 (18%) in RPBE. On average rev-vdW-DF2 put the 7 from the gas 0.56 eV (77%) too low, the 5 splittings on the surface 0.29 eV (31%) too low and the 3 recombinations 0.28 eV (22%) too high. In rev-vdW-DF2, 29 differences between them of over 0.2 eV (0.87 on average) were 58% off, and 86% had the right sign. So rev-vdW-DF2 missed our pass mark (0.2 eV and 25%, with differences under 50% off and 85% right in sign). RPBE met it. Trends between faces are barely tested. No measured case had a halogen, a precursor or a large ligand, or was on Mo or a silicide.", "In all 26 whole reactions that were checked against tabulated enthalpies (of metal halides, carbonyls and RuO₄), all four methods put the way from the gaseous precursor to the film too far uphill, by a mean 1.6 to 1.9 eV a molecule (47% to 57% of the mean size). Their spread doesn't show this error, and how it's shared among the steps is unknown.", "That check is of clean faces. Among spectators only two values were checked, water's binding among O on Ru and CO's barrier to burning among O on Rh (with 0.44 of a layer, against the measured 0.5), and the mean absolute error was 0.18 eV (20% of the mean size) in rev-vdW-DF2, 0.33 (37%) in r²SCAN+rVV10, 0.18 (21%) in optB88-vdW and 0.27 (30%) in RPBE. These are too few for a pass.", "A lower arrangement may exist. A fragment that is no step's reactant has seldom had such a start.", "Of 161 random states and tops on covered faces, a search twice as long from another seed found one lower by over 0.1 eV for 29 (18%), by 1.12 eV at most, and only a higher one for 25. It found one for 1 of the 2 that had none.", "In 14 random cases with no spin in the narrower cells, VASP's r²SCAN+rVV10 gave the saddles' heights over their two ends within 0.008 eV of this program's on average (1.0% of their mean size), and 0.04 eV at worst."], "outcome": "The top is a saddle that was converged on DFT's forces, with a negative curvature along its mode. DFT relaxations from its two sides gave the structures before and after it. Those could stop at 0.05 eV/Å, so either may be a shelf and no true minimum. It's the highest point of a path of several stages, not all of which DFT followed.", "top_above_the_reactants_eV": {"covered": {"rev-vdW-DF2": 2.37, "r²SCAN+rVV10": 2.51, "optB88-vdW": 2.48, "RPBE": 2.7, "range": "0.33 eV, 13% of their mean size (0.14 eV without RPBE)"}, "clean": {"rev-vdW-DF2": 1.62, "r²SCAN+rVV10": 1.82, "optB88-vdW": 1.64, "RPBE": 1.98}}, "top_above_the_free_molecule_eV": {"covered": {"r²SCAN+rVV10": -0.31, "optB88-vdW": 0.02, "RPBE": 2.44, "signs": "differ"}, "clean": {"rev-vdW-DF2": -0.48, "r²SCAN+rVV10": -0.69, "optB88-vdW": -0.59, "RPBE": 1.4}}, "entrance": "PET-MAD pressed the molecule through the layer onto the slab and lifted it off in several ways, and DFT relaxed only the highest point of the lowest one or two, with the height of its centre held and springs that keep its bonds from stretching far, which can raise it. A point whose layer then moved by over 0.8 Å is passed over, so the easiest way in may be lower. It lay 6.2 Å from the slab, and at -0.13 eV against the free molecule in rev-vdW-DF2. So no clear barrier over the gas was seen, but the potential may hide one further in. The layer moved by up to 0.7 Å in that relaxation, so a point further in may lie higher.", "rates": {"about": "By transition-state theory, at kT/h over the highest in free energy of the top and the two sides, with no tunnelling, diffusion or count of equivalent paths. Where two fragments meet, a constant is per site, and is to be multiplied by both coverages. The adsorbate's atoms vibrate harmonically on a rigid slab, with imaginary modes and those under 50 cm⁻¹ raised to that, which understates the entropy of what is loosely bound. They leave out the layer's own vibrations and the entropy of its arrangements. The products apart have no energy here, so no rise to them is counted.", "°C": [200, 300, 400], "forward": {"rev-vdW-DF2_zero_point_change_to_the_top_eV": -0.1, "rev-vdW-DF2_prefactor_over_the_top_at_300_°C_per_s": "1.9e+13", "log10_rate_constant_per_s": {"rev-vdW-DF2": [-11.0, -6.7, -3.6], "r²SCAN+rVV10": [-12.5, -7.9, -4.7], "optB88-vdW": [-12.2, -7.7, -4.5], "RPBE": [-14.4, -9.5, -6.1], "range": [3.4, 2.8, 2.5], "range_without_RPBE": [1.5, 1.2, 1.1]}}, "from_the_gas": {"about": "Of an ideal gas that is trapped at every collision, and then either leaves or takes this step, on 15 sites a nm². It assumes a free way to where the path begins, which may be a ready hole in the layer, so the real chance may be orders of magnitude lower.", "collisions_per_site_and_s_at_10_Pa": [6500.0, 5900.0, 5500.0], "log10_chance_per_collision_if_the_way_in_is_free": {"rev-vdW-DF2": [-4.6, -4.5, -4.3], "r²SCAN+rVV10": [-0.7, -1.2, -1.6], "optB88-vdW": [-4.1, -4.0, -4.0], "RPBE": [-29.9, -25.4, -22.1], "range": [29.2, 24.2, 20.5], "range_without_RPBE": [3.9, 3.3, 2.7]}}}, "in_rev-vdW-DF2": {"apart": {"NiCp(NO)*": "Ni to 1 Al and 2 Ni; N to 2 Al and 1 Ni; O to 1 Al"}, "along_the_path": {"before": {"eV_against_the_top_on_the_structures_mesh": -0.52, "parting_Ni1–C10_Å": 2.02, "bonded": "Ni to 1 Al and 2 Ni; C to 1 Ni (×2); C to 1 Al and 1 Ni (×2); C to 1 Al; N to 1 Al and 1 Ni"}, "top": {"eV_against_the_top_on_the_structures_mesh": 0.0, "parting_Ni1–C10_Å": 2.8, "bonded": "Ni to 2 Al and 2 Ni; C to 1 Ni; C to 1 Al; N to 1 Al and 1 Ni"}, "after": {"eV_against_the_top_on_the_structures_mesh": -0.24, "parting_Ni1–C10_Å": 3.33, "bonded": "Ni to 2 Al and 2 Ni; C to 1 Ni (×3); C to 1 Al; N to 1 Al and 1 Ni"}}, "at_the_top": {"bonds_to_the_slab_Å": {"Ni1–Al(s)": [2.33, 2.83], "Ni1–Ni(s)": [2.35, 2.42], "C2–Ni(s)": [2.29], "C4–Al(s)": [2.33], "N12–Ni(s)": [1.92], "N12–Al(s)": [2.0]}, "own_bonds_Å": {"C2–C4": 1.44, "C4–C6": 1.45, "C6–C8": 1.42, "C2–C10": 1.42, "C8–C10": 1.42, "Ni1–N12": 1.87, "N12–O13": 1.29}, "bader_charge_e": -1.81, "bader_charges_e": {"Ni1": -0.12, "C2": -0.11, "C4": -0.33, "C6": -0.17, "C8": -0.09, "C10": -0.12, "N12": -0.58, "O13": -0.53}, "work_function_eV": {"the_layer_alone": 4.45, "with_it": 3.93}, "wavenumbers_cm-1": "61i 88 94 102 122 129 146 161 170 202 206 281 390 524 537 557 674 690 743 762 790 830 862 962 968 1022 1034 1059 1162 1218 1294 1320 1368 1375 2972 3079 3093 3133 3140", "to_the_nearest_spectators_Å": ["Ni1–H(l) 2.06", "H3–H(l) 2.13"], "structure_Å": "Ni1 0.00 0.00 1.27; C2 2.17 -3.14 1.97; H3 1.48 -3.92 2.27; C4 3.59 -3.36 1.79; H5 4.08 -4.29 2.06; C6 4.23 -2.06 1.86; H7 5.29 -1.92 2.05; C8 3.22 -1.08 2.08; H9 3.40 -0.04 2.35; C10 1.97 -1.75 2.20; H11 1.06 -1.32 2.63; N12 1.43 1.20 1.10; O13 1.28 1.51 2.34; Al(s) -2.07 1.26 -0.20; Al(s) 1.22 -1.13 -0.36; Ni(s) 0.34 1.59 -0.43; Ni(s) -1.32 -1.10 -0.43; Ni(s) 1.95 -3.48 -0.28; Al(s) 4.49 -3.36 -0.35; Al(s) 2.90 1.30 -0.24; H(l) -1.62 0.75 2.30; H(l) -0.59 -4.35 2.51"}}, "run_times": ["a search for a fragment's layers with the learned potential PET-MAD (168 atoms): 4,151 s on 16 vCPUs (AMD EPYC).", "anneals by molecular dynamics, and relaxations with a learned potential, and not DFT (90 atoms): 114 s on one shared H100.", "relaxations with a learned potential, and not DFT (90 atoms): 2 s on one shared H100.", "rev-vdW-DF2 relaxation of a slab in our DFT code, 5 runs (90 atoms): 91 to 186 s each on 16 vCPUs (AMD EPYC).", "rev-vdW-DF2 single point on a slab in our DFT code, with a search for lower electronic states, 3 runs (90 to 103 atoms): 18 to 221 s each on 16 vCPUs (AMD EPYC).", "a search for a fragment's poses with the learned potential PET-MAD (77 atoms): 997 s on 16 vCPUs (AMD EPYC).", "a search for a step's saddles with the learned potential PET-MAD, 3 runs (77 to 103 atoms): 1,587 to 3,257 s each on 16 vCPUs (AMD EPYC, Intel Xeon).", "a search for a fragment's poses among spectators with the learned potential PET-MAD (103 atoms): 958 s on 16 vCPUs (AMD EPYC).", "rev-vdW-DF2 search for a saddle and its ends in our DFT code, with the learned potential PET-MAD choosing the steps, 2 runs (103 atoms): 117 to 2,954 s each on 16 vCPUs (AMD EPYC, Intel Xeon).", "r²SCAN+rVV10 single point on a slab in our DFT code, with a search for lower electronic states, 2 runs (90 to 103 atoms): 124 to 196 s each on 16 vCPUs (AMD EPYC, Intel Xeon).", "optB88-vdW single point on a slab in our DFT code, with a search for lower electronic states, 2 runs (90 to 103 atoms): 32 to 55 s each on 16 vCPUs (AMD EPYC).", "RPBE single point on a slab in our DFT code, with a search for lower electronic states, 2 runs (90 to 103 atoms): 25 to 88 s each on 16 vCPUs (AMD EPYC, Intel Xeon).", "rev-vdW-DF2 force constants of an adsorbate by finite differences in our DFT code, 3 runs (103 atoms): 488 to 901 s each on 16 vCPUs (Intel Xeon)."]}